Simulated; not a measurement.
{"formula": "ScPt2Al2", "space_group": "P2_1/m", "property": "Bader charges", "method": {"name": "r²SCAN, with Bader's analysis of the density", "program": "our DFT code", "known_error": "In our tests on over 100 crystals, our DFT code's and VASP's mean charges of an element differed by 0.01 e in the median, and by about 0.3 e at most, in perchlorates, where our DFT code's match a calculation with all the electrons."}, "notes": ["Sites are numbered by element in the order of the structure's list, and are given only where an element's atoms differ by 0.05 e or more.", "A Bader charge is not an oxidation state: in a salt it's usually smaller, and in an alloy it also counts how the atoms share the space.", "Our own script averages the atoms' charges, and gives any maximum of the density on a bond between two like atoms of a non-metal or metalloid to those atoms.", "Electrons between the atoms, as in an electride, count as an atom's unless the density has a maximum there.", "The values leave out spin–orbit coupling."], "values": {"mean_charges_e": {"Sc": 1.69, "Pt": -2.76, "Al": 1.92}, "charges_of_unlike_sites_e": {"Pt1": -3.27, "Pt2": -2.25}, "mean_basin_volumes_Å3": {"Sc": 10.9, "Pt": 30.6, "Al": 7.1}}, "structure": {"cell": {"a": 4.851, "b": 4.436, "c": 8.236, "beta": 103.08}, "sites": [["Sc", "2e", 0.1707, 0.25, 0.2733], ["Pt", "2e", 0.1198, 0.25, 0.9121], ["Pt", "2e", 0.6908, 0.25, 0.5217], ["Al", "2e", 0.2361, 0.25, 0.634], ["Al", "2e", 0.6442, 0.25, 0.9773]], "relaxed_in": "r²SCAN", "starting_structure": "a calculated one from the Alexandria database"}, "ground_state": {"method": "r²SCAN", "program": "our DFT code", "energy_above_hull_meV_per_atom": 82, "magnetic_order": "none"}, "run_times": {"this_property": ["Our DFT code, r²SCAN single point with Bader charges (10 atoms, 528 k-points): 13 s on 16 vCPUs (AMD EPYC)."]}}